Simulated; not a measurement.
{"title": "Cl* + H* → HCl(g), at neighbouring atoms of two dimers in one row (Si–Cl and Si–H) on Si(001)-2×1, with one Ga atom as the first atom's partner in its dimer", "sort": "recombinative desorption", "process": "epitaxy on Si from the vapour, or its doping, pretreatment or contamination", "equation": "Cl* + H* → HCl(g)", "surface": "Si(001)-2×1, with one Ga atom as the first atom's partner in its dimer: rows of dimers, eight to a cell. It is clean but for the reacting site. The site is neighbouring atoms of two dimers in one row (Si and Si), of which the first bears Cl and the second H. In the equation, * marks a group on the surface.", "series": [{"series": "recombinative desorption, as a guest atom changes (reaction: Cl* + H* → HCl(g); crystal: Si; face: (001)-2×1; cover of the other sites: none; at neighbouring atoms of two dimers in one row (Si–Cl and Si–H))", "what_changes": "a guest atom", "here": "with one Ga atom as the first atom's partner in its dimer"}, {"series": "recombinative desorption, as the reaction changes (crystal: Si; face: (001)-2×1; cover of the other sites: none; site: neighbouring atoms of two dimers in one row; a guest atom: with one Ga atom as the first atom's partner in its dimer)", "what_changes": "the reaction", "here": "Cl* + H* → HCl(g), at neighbouring atoms of two dimers in one row (Si–Cl and Si–H)"}, {"series": "recombinative desorption, as the crystal changes (reaction: Cl* + H* → HCl(g); face: (001)-2×1; cover of the other sites: none; site: neighbouring atoms of two dimers in one row; a guest atom: with one Ga atom as the first atom's partner in its dimer)", "what_changes": "the crystal", "here": "Si, at neighbouring atoms of two dimers in one row (Si–Cl and Si–H)"}, {"series": "recombinative desorption, as the cover of the other sites changes (reaction: Cl* + H* → HCl(g); crystal: Si; face: (001)-2×1; a guest atom: with one Ga atom as the first atom's partner in its dimer; at neighbouring atoms of two dimers in one row (Si–Cl and Si–H))", "what_changes": "the cover of the other sites", "here": "none"}], "method": {"slab": "The slab has 7 atomic layers, and was built at the bulk's r²SCAN+rVV10 lattice constants. Its lowest two layers are held, as is the underside's ending of H. The top's reconstruction and cover were chosen, and weren't tested against others. For this record DFT relaxed all but the 64 held atoms of the slab's 146 (GaSi₁₁₁H₃₃Cl), in a periodic cell of 15.37 by 15.37 Å at 90° (2.36 nm²) that is 22.5 Å high.", "dft": "Plane-wave PAW DFT in our DFT code, with a cutoff of 510 eV (around which the plane waves fade out), the single k-point (0.25, 0.25), Gaussian smearing of 0.02 eV and a dipole correction. Each gas is one molecule in a box, at the same cutoff. Structures were converged on r²SCAN+rVV10's own forces, to 0.03 eV/Å unless a doubt says otherwise, by our optimiser, in which a learned potential only chooses the next point. Each energy is then a single point with a search for lower electronic states, magnetic ones included. The values in HSE06-D3(BJ), rev-vdW-DF2 and RPBE are such single points on r²SCAN+rVV10's structures, and not those methods' own minima or saddles. RPBE has no dispersion term, so can put a state that dispersion binds, as it does a large adsorbed molecule, far too high.", "search": "Paths were searched with the potential PET-MAD (PET-MAD-S 1.6, learned from r²SCAN without spin), with D3(BJ) added. From 1 choice of reacting atoms it relaxed 80 poses with the bonds half made, tried to climb from 1 of them to saddles, and drove the bonds from 10 other starts, and found 10 paths, repeats included. One of the lowest paths was then tried in DFT. Each saddle has a negative curvature in DFT, and was followed down on both sides. A lower path, or another reaction altogether, may exist.", "zero_point_terms": "They are harmonic, from the vibrations of 9 atoms at and around the reacting bonds, with all the others held. Each is for r²SCAN+rVV10's own states, and needn't suit a method whose value is between others.", "warnings": "The optimiser's points go through the program's interface for dynamics, which can warn of a trajectory's energy whenever the search jumps to an unrelated structure. A real change of electronic state at a given structure shows against its single point, and is then listed as a doubt."}, "known_errors": ["This sort of step missed our check against measurements. Against 6 measured barriers to the desorption of H₂ from Si, Ge and diamond, and of HCl and HBr from Ge, with zero-point terms added and the lowest of our mechanisms for each, r²SCAN+rVV10 was off by 0.33 eV on average (15% of their mean size), and too high in 4. On the same structures the error was 0.34 eV (15%) in HSE06-D3(BJ), 0.43 eV (19%) in rev-vdW-DF2, 0.49 eV (21%) in RPBE. Of 8 differences over 0.3 eV between those cases, r²SCAN+rVV10 had the right sign in 8, and was off by 0.63 eV (39%) on average. Most of the references rest on desorption peaks with an assumed prefactor, and are uncertain by about 15%. The largest misses, on diamond, are each for one mechanism. ", "In 94 random steps of this kind, a second search with two to four times the tries found a path more than 0.1 eV lower, or one with no barrier, in 6, where barriers averaged 1.0 eV. Six slower ones hadn't ended, and neither search can find a mechanism that wasn't among its routes.", "On our structures, mostly of non-metals, VASP's single points repeated 133 of r²SCAN+rVV10's barriers to 0.008 eV on average (1% of their mean size), and 159 reaction energies to 0.012 eV (1%). A finer k-mesh moved such values by under 0.01 eV on average (under 1%), and by 0.17 eV at most.", "Energies are electronic ones, extrapolated to no smearing, with no zero-point, thermal or entropy terms and no spin–orbit coupling. They hold for this slab and coverage, and the slab's size wasn't varied for this case."], "reacting_bonds": {"site_and_mechanism": "the two groups join and leave", "bonds_to_form": ["Cl146–H145"], "bonds_to_break": ["Si15–H145"], "bonds_free_to_break_or_stay": ["Si11–Cl146"]}, "outcome": "One saddle was found on the path. The path's largest rise is from the surface before the step to the products apart.", "values": [{"quantity": "barrier", "definition": "The energy of the saddle less that of the surface before the step.", "eV": {"r²SCAN+rVV10": 2.74, "HSE06-D3(BJ)": 2.72, "rev-vdW-DF2": 2.41, "RPBE": 2.43}, "agreement": "The slab's 3 methods with dispersion span 0.33 eV, or 12% of r²SCAN+rVV10's value.", "zero_point_term_to_add_eV": {"r²SCAN+rVV10": -0.09}}, {"quantity": "reverse barrier", "definition": "The energy of the saddle less that of the path's end.", "eV": {"r²SCAN+rVV10": 0.28, "HSE06-D3(BJ)": 0.34, "rev-vdW-DF2": 0.22, "RPBE": 0.18}, "agreement": "The slab's 3 methods with dispersion span 0.12 eV, or 43% of r²SCAN+rVV10's value.", "zero_point_term_to_add_eV": {"r²SCAN+rVV10": -0.04}}, {"quantity": "largest rise", "definition": "Each method's own largest rise from one state to a later one, between the reactants and the products, among the states that it calculated. In r²SCAN+rVV10 it's from the surface before the step to the products apart.", "eV": {"r²SCAN+rVV10": 2.88, "HSE06-D3(BJ)": 2.83, "rev-vdW-DF2": 2.61, "RPBE": 2.43}, "agreement": "The slab's 3 methods with dispersion span 0.27 eV, or 9% of r²SCAN+rVV10's value.", "zero_point_term_to_add_eV": {"r²SCAN+rVV10": -0.08}}, {"quantity": "reaction energy", "definition": "The energy of the products apart less that of the surface before the step. It's negative where the step releases energy. The surface after is the lowest of 3 relaxed forms.", "eV": {"r²SCAN+rVV10": 2.88, "HSE06-D3(BJ)": 2.83, "rev-vdW-DF2": 2.61, "RPBE": 2.3}, "agreement": "The slab's 3 methods with dispersion agree on the sign, and span 0.27 eV, or 9% of r²SCAN+rVV10's value. RPBE, without dispersion, has the same sign as r²SCAN+rVV10.", "zero_point_term_to_add_eV": {"r²SCAN+rVV10": -0.08}}, {"quantity": "reaction energy before anything leaves", "definition": "The energy of the path's end less that of the surface before the step.", "eV": {"r²SCAN+rVV10": 2.47, "HSE06-D3(BJ)": 2.38, "rev-vdW-DF2": 2.19, "RPBE": 2.25}, "agreement": "The slab's 3 methods with dispersion agree on the sign, and span 0.28 eV, or 11% of r²SCAN+rVV10's value. RPBE, without dispersion, has the same sign as r²SCAN+rVV10.", "zero_point_term_to_add_eV": {"r²SCAN+rVV10": -0.05}}, {"quantity": "desorption energy of what leaves", "definition": "The energy of the products apart less that of the path's end. It includes the surface's relaxation afterwards, and no barrier to it was searched for.", "eV": {"r²SCAN+rVV10": 0.42, "HSE06-D3(BJ)": 0.45, "rev-vdW-DF2": 0.42, "RPBE": 0.05}, "agreement": "The slab's 3 methods with dispersion agree on the sign, and span 0.03 eV, or 7% of r²SCAN+rVV10's value. RPBE, without dispersion, has the same sign as r²SCAN+rVV10.", "zero_point_term_to_add_eV": {"r²SCAN+rVV10": -0.03}}], "rate_constants": {"about": "log₁₀ of rates in s⁻¹ over one saddle at one site, by harmonic transition-state theory. Each takes its method's energies, and r²SCAN+rVV10's quantum vibrations of the atoms that the zero-point terms cover, with those under 50 cm⁻¹ raised to that. The spread is that of the methods with dispersion. It isn't the whole error, since tunnelling, other paths, anharmonic motion and the other atoms' entropy are left out. None is given where a barrier is too low for the theory, or from a molecule that the method binds by under 3kT. They haven't been checked against measurements, and aren't rates of growth or etching.", "tables": [{"of": "From the surface before the step over the saddle. The products lie above this saddle, so the whole step can be far slower.", "rates": [{"celsius": 400, "log10_per_second": {"r²SCAN+rVV10": -6.5, "HSE06-D3(BJ)": -6.3, "rev-vdW-DF2": -4.0, "RPBE": -4.2}, "spread_in_decades": 2.5}, {"celsius": 600, "log10_per_second": {"r²SCAN+rVV10": -1.9, "HSE06-D3(BJ)": -1.8, "rev-vdW-DF2": 0.1, "RPBE": -0.1}, "spread_in_decades": 2.0}, {"celsius": 800, "log10_per_second": {"r²SCAN+rVV10": 1.0, "HSE06-D3(BJ)": 1.1, "rev-vdW-DF2": 2.6, "RPBE": 2.5}, "spread_in_decades": 1.6}, {"celsius": 1000, "log10_per_second": {"r²SCAN+rVV10": 3.0, "HSE06-D3(BJ)": 3.1, "rev-vdW-DF2": 4.4, "RPBE": 4.3}, "spread_in_decades": 1.4}]}, {"of": "Backwards from the path's end over the saddle. The molecule can desorb instead, so this doesn't rank gases by how readily they react.", "rates": [{"celsius": 400, "log10_per_second": {"r²SCAN+rVV10": 10.5, "HSE06-D3(BJ)": 10.0, "rev-vdW-DF2": 11.0, "RPBE": null}, "spread_in_decades": 1.0}, {"celsius": 600, "log10_per_second": {"r²SCAN+rVV10": 10.9, "HSE06-D3(BJ)": 10.6, "rev-vdW-DF2": 11.3, "RPBE": null}, "spread_in_decades": 0.7}, {"celsius": 800, "log10_per_second": {"r²SCAN+rVV10": 11.2, "HSE06-D3(BJ)": 10.9, "rev-vdW-DF2": 11.5, "RPBE": null}, "spread_in_decades": 0.6}, {"celsius": 1000, "log10_per_second": {"r²SCAN+rVV10": 11.4, "HSE06-D3(BJ)": 11.1, "rev-vdW-DF2": 11.6, "RPBE": null}, "spread_in_decades": 0.5}]}]}, "notes": ["HSE06-D3(BJ)'s values are less sure, since the program warned of the surface before the step, the saddle, the path's end and the surface after the step (dispersion reference change)."], "states": {"about": "All of these are r²SCAN+rVV10's, unless a key names another method. An atom's number is its place in the cell, and a bonded neighbour is any atom within about 1.3 times the sum of the covalent radii, which at a saddle can be a mere contact. Energies count from the surface before the step, with any arriving gas far away. An imaginary wavenumber is from DFT's curvature along a direction that the optimiser's model gave, so its size is a lower limit. Stiff vibrations are the harmonic ones above 1300 cm⁻¹, of the atoms around the reacting bonds alone. Bader's charges are left out where their basins were doubtful, and on a slab with covalent bonds between like atoms, where their signs can mislead. Löwdin's are on another scale, and are too positive by the electrons that their orbitals miss, as their mean shows. Atoms' moments are Hirshfeld's. A slab's gap and edges are those of the whole thin slab at its k-points, surface states and underside included, so they aren't the material's own. Those points omit Γ, so they can overstate even the slab's gap, and serve only to compare states. Where a molecule has no bound empty level, its LUMO is a state of its box. The dipole is the whole cell's, and is positive where its positive end is on top.", "in_order": [{"state": "the surface before the step", "is": "a minimum", "energy_eV": 0.0, "lengths_Å": {"Cl146–H145": 3.91, "Si15–H145": 1.49, "Si11–Cl146": 2.08}, "stiff_vibrations_per_cm": [2176], "bonded_neighbours_Å": {"Si11": "Cl146 2.08, Si27 2.35, Si23 2.35, Ga12 2.43", "Si15": "H145 1.49, Si31 2.36, Si27 2.36, Si16 2.39", "H145": "Si15 1.49", "Cl146": "Si11 2.08"}, "loewdin_charges_e": {"Si11": 0.35, "Si15": 0.18, "H145": -0.03, "Cl146": -0.23, "mean of all atoms": 0.04}, "moments_muB": {"cell": 1.0, "Si16": 0.57}, "gap_eV": {"r²SCAN+rVV10": 0.55, "HSE06-D3(BJ)": 0.91}, "band_edges_from_the_vacuum_eV": {"r²SCAN+rVV10": {"highest_filled": -5.22, "lowest_empty": -4.67}, "HSE06-D3(BJ)": {"highest_filled": -5.37, "lowest_empty": -4.46}}, "dipole_e_Å": -0.27}, {"state": "the path's start", "is": "a minimum", "energy_eV": 0.0, "lengths_Å": {"Cl146–H145": 3.91, "Si15–H145": 1.49, "Si11–Cl146": 2.08}}, {"state": "the saddle", "is": "a saddle", "energy_eV": 2.74, "lengths_Å": {"Cl146–H145": 1.41, "Si15–H145": 2.05, "Si11–Cl146": 2.86}, "angles_deg": {"Si15–H145–Cl146": 161, "Si11–Cl146–H145": 84}, "imaginary_wavenumber_per_cm": 182, "bonded_neighbours_Å": {"Si11": "Si27 2.32, Si23 2.34, Ga12 2.38", "Si15": "Si16 2.34, Si31 2.38, Si27 2.38", "H145": "Cl146 1.41", "Cl146": "H145 1.41"}, "loewdin_charges_e": {"Si11": 0.14, "Si15": -0.14, "H145": 0.18, "Cl146": -0.18, "mean of all atoms": 0.04}, "moments_muB": {"cell": 1.0, "Si11": 0.28}, "gap_eV": {"r²SCAN+rVV10": 0.15, "HSE06-D3(BJ)": 0.31}, "dipole_e_Å": -0.3}, {"state": "the path's end", "is": "a minimum", "energy_eV": 2.47, "lengths_Å": {"Cl146–H145": 1.33, "Si15–H145": 2.58, "Si11–Cl146": 5.53}, "stiff_vibrations_per_cm": [2289], "bonded_neighbours_Å": {"Si11": "Si23 2.35, Si27 2.35, Ga12 2.39", "Si15": "Si16 2.36, Si31 2.38, Si27 2.39", "H145": "Cl146 1.33", "Cl146": "H145 1.33"}, "loewdin_charges_e": {"Si11": 0.03, "Si15": -0.2, "H145": 0.24, "Cl146": -0.06, "mean of all atoms": 0.04}, "moments_muB": {"cell": 1.0, "Si11": 0.57}, "gap_eV": {"r²SCAN+rVV10": 0.66, "HSE06-D3(BJ)": 1.02}, "dipole_e_Å": -0.17}, {"state": "the surface after the step", "is": "a minimum", "bonded_neighbours_Å": {"Si11": "Si27 2.34, Si23 2.34, Ga12 2.39", "Si15": "Si16 2.33, Si31 2.38, Si27 2.39"}, "loewdin_charges_e": {"Si11": 0.03, "Si15": -0.13, "mean of all atoms": 0.04}, "moments_muB": {"cell": 1.0, "Si11": 0.57}, "gap_eV": {"r²SCAN+rVV10": 0.56, "HSE06-D3(BJ)": 0.92}, "band_edges_from_the_vacuum_eV": {"r²SCAN+rVV10": {"highest_filled": -5.21, "lowest_empty": -4.65}, "HSE06-D3(BJ)": {"highest_filled": -5.36, "lowest_empty": -4.44}}, "dipole_e_Å": -0.23}, {"state": "the leaving gas", "is": "a molecule of HCl", "lengths_Å": {"Cl146–H145": 1.28}, "stiff_vibrations_per_cm": [2975], "bonded_neighbours_Å": {"H145": "Cl146 1.28", "Cl146": "H145 1.28"}, "loewdin_charges_e": {"H145": 0.28, "Cl146": -0.19, "mean of all atoms": 0.05}, "homo_lumo_gap_eV": {"r²SCAN+rVV10": 7.77, "HSE06-D3(BJ)": 8.29}}]}, "structures": {"about": "Positions in Å of the reacting groups and the atoms that hold them, with the vacuum along +z. The slab is periodic in its plane, so two bonded atoms may be printed a cell apart. The minima and saddles are r²SCAN+rVV10's.", "the path's start": "Si11 8.21 7.67 15.00; Ga12 10.63 7.69 14.74; Si15 8.42 11.53 14.99; Si16 10.80 11.58 14.92; Si23 7.76 5.70 13.81; Si27 7.75 9.62 13.77; Si31 7.78 13.43 13.75; H145 7.88 11.56 16.38; Cl146 7.42 7.72 16.92", "the saddle": "Si11 8.23 7.74 14.87; Ga12 10.60 7.70 14.69; Si15 8.29 11.49 15.17; Si16 10.54 11.61 14.51; Si23 7.72 5.71 13.83; Si27 7.76 9.68 13.70; Si31 7.76 13.37 13.82; H145 7.82 10.18 16.67; Cl146 7.55 8.98 17.36", "the path's end": "Si11 8.16 7.69 14.98; Ga12 10.54 7.70 14.71; Si15 8.19 11.53 15.22; Si16 10.45 11.61 14.57; Si23 7.75 5.70 13.81; Si27 7.73 9.66 13.78; Si31 7.77 13.37 13.78; H145 5.84 11.54 16.29; Cl146 4.63 11.52 16.83"}, "run_times": ["relaxations with the learned potential PET-MAD and D3(BJ) (146 atoms): 56 s on 8 vCPUs (AMD EPYC).", "r²SCAN+rVV10 relaxation in our DFT code, with the learned potential PET-MAD choosing the steps, 7 runs (144 to 146 atoms): 209 to 687 s each on 16 vCPUs (AMD EPYC, Intel Xeon).", "r²SCAN+rVV10 single point in our DFT code, with a search for lower electronic states, 10 runs (144 to 146 atoms): 125 to 518 s each on 16 vCPUs (AMD EPYC).", "search for the step's paths with the learned potential PET-MAD and D3(BJ) (146 atoms): 1,712 s on 16 vCPUs (AMD EPYC).", "r²SCAN+rVV10 search for saddles and their ends in our DFT code, with the learned potential PET-MAD choosing the steps (146 atoms): 6,962 s on 16 vCPUs (AMD EPYC).", "r²SCAN+rVV10 relaxation of a molecule in our DFT code, with the learned potential PET-MAD choosing the steps (2 atoms): 17 s on 8 vCPUs (AMD EPYC).", "r²SCAN+rVV10 single point of a molecule in our DFT code, with a search for lower electronic states (2 atoms): 27 s on 8 vCPUs (Intel Xeon).", "rev-vdW-DF2 single point of a molecule in our DFT code, with a search for lower electronic states (2 atoms): 18 s on 8 vCPUs (AMD EPYC).", "RPBE single point of a molecule in our DFT code, with a search for lower electronic states (2 atoms): 11 s on 8 vCPUs (AMD EPYC).", "HSE06-D3(BJ) single point of a molecule in our DFT code, with a search for lower electronic states (2 atoms): 18 s on 8 vCPUs (AMD EPYC).", "rev-vdW-DF2 single point in our DFT code, with a search for lower electronic states (146 atoms): 114 s on 16 vCPUs (AMD EPYC).", "RPBE single point in our DFT code, with a search for lower electronic states (146 atoms): 91 s on 16 vCPUs (AMD EPYC).", "HSE06-D3(BJ) single point in our DFT code, with a search for lower electronic states (146 atoms): 27 s on one H200.", "rev-vdW-DF2 single points on 3 structures in our DFT code, with a search for lower electronic states (146 atoms): 431 s on 16 vCPUs (AMD EPYC).", "RPBE single points on 3 structures in our DFT code, with a search for lower electronic states (146 atoms): 294 s on 16 vCPUs (AMD EPYC).", "HSE06-D3(BJ) single points on 3 structures in our DFT code, with a search for lower electronic states (146 atoms): 64 s on one H200.", "r²SCAN+rVV10 force constants by finite differences in our DFT code, 4 runs (144 to 146 atoms): 1,277 to 2,192 s each on 16 vCPUs (AMD EPYC).", "r²SCAN+rVV10 force constants by finite differences in our DFT code (2 atoms): 35 s on 8 vCPUs (AMD EPYC)."]}